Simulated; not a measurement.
{"material": "amorphous SiO₂/largely crystalline HfO₂ with an oxide layer of 50% Dy and 50% Nb", "family": "dipole layers between amorphous silica and largely crystalline hafnia", "design": {"dopant": "Dy", "codopant": "Nb", "share": 50}, "added_cations_1e14_per_cm2": {"Dy": 3.63, "Nb": 3.63}, "method": "Learned potentials made this structure. NEP89 quenched the two films, and PET-MAD relaxed them, and then, with every mass set to 25 u, melted the middle of the stack at 5000 K, held it at 3200 K for 4.5 ps, cooled it to 1400 K in 9 ps and then to 100 K, and relaxed it. r²SCAN in our DFT code at 500 eV (PAW, Γ point, dipole correction) then relaxed it for up to 12 steps, towards 0.12 eV/Å. Atoms tagged 0 stayed where the potentials put them, and those tagged 2 moved as one body. The undoped stacks' and crystalline oxides' values were calculated beforehand in our DFT code, with the same PAW files. A threshold shift is the vacuum step of a blank, which is the same stack with a layer of HfO₂, less this stack's. The learned potential is poor for open 4f shells, so it melted Y in place of Dy, and only the DFT relaxation tells the two apart. There Dy is trivalent, with its 4f electrons held in the core, so their levels are left out of the gap.", "check_against_measurements": "This method missed its check: for six elements, differences between mean shifts were 0.32 V off, where 0.25 was allowed and predicting no change gives 0.44. That supports a large change's direction, and not its size. The other quantities are unchecked. Measured with Dy alone, in other stacks: about −0.25 V from a 1 nm cap, of which an unknown share reached the interface (Van Elshocht et al., Journal of Vacuum Science and Technology B 27, 209, 2009). No measured shift was compared for Nb.", "limits": "There is no silicon channel, gate metal or fixed charge, and the layer was put at the interface by hand. The potentials have no explicit long-range electrostatics. PET-MAD's energies favour large dipoles more than r²SCAN's do, so it probably exaggerates differences between layers. The slab's free faces can set its gap. The melt's height is fixed by an assumed volume for each oxide, which the added thickness mostly repeats.", "note": "This is one small glass. Its step scatters from glass to glass by 0.6 to 1.2 V, depending on the layer, so only the mean of many is a prediction. A state's shares are as our DFT code divides it among the atoms, and another division would give other shares.", "caution": "Some of these results are doubtful; see the notes after them.", "zero_of_the_shifts": "The blank only adds HfO₂ to HfO₂, which should shift nothing, yet its vacuum step lies 0.26 ± 0.05 V from that of the stack with no layer, for an unknown cause. So the zero of these shifts is unsure by about that much, and those from the blank were mostly more negative than the measured ones.", "threshold_shift_of_all_cells_V": {"mean": -0.308, "standard_error": 0.074, "cells": 126, "mean_from_the_stack_with_no_layer": -0.041}, "r2SCAN": {"vacuum_step_hafnia_less_silica_eV": -1.715, "slab_gap_eV": 3.51, "highest_filled_state_shares": {"O": 0.95, "Si": 0.0, "Hf": 0.05, "Dy": 0.0, "Nb": 0.0}, "lowest_empty_state_shares": {"O": 0.29, "Si": 0.0, "Hf": 0.05, "Dy": 0.0, "Nb": 0.67}, "threshold_shift_V": 0.948, "largest_force_left_eV_per_angstrom": 0.057, "dopants": {"Dy": {"effective_coordination_number": 4.87, "oxygen_bond_angstrom": 2.244, "share_of_its_oxygens_on_Si": 0.59, "share_of_its_oxygens_on_Hf": 0.29}, "Nb": {"effective_coordination_number": 4.61, "oxygen_bond_angstrom": 1.921, "share_of_its_oxygens_on_Si": 0.17, "share_of_its_oxygens_on_Hf": 0.67}}, "Si_O_Si_bridges": 43, "oxygens_on_one_Si": 10, "O_O_bonds": 0}, "structure_from_the_learned_potentials": {"cell_angstrom": [10.5, 10.5, 30.0], "elements": "O Si Si O O Si Si O O Si O O O O O O Si Si O O O O O Si O O O O O Si O O Si Si Si O O O O O Si O Si O O Si O Si O O O O O O Si Si Si O Si O Si O O O O O Si Si Si O O O O O Hf O O O O O Hf O Hf O Hf O O O O Hf O O O O O Hf O Hf Hf O Hf O O Hf Hf O O O O Hf O O Hf O O Hf Hf O Hf Hf O Hf Hf O O O Hf O O O O Hf O Hf O O Hf Hf O O O O O O Dy O Dy O O O O O Nb Nb O Dy O O O O Dy O O Nb Nb O O O", "tags": "100010010110110111110011000011111010011100101100100110011100101100100111222212212121221211222221122221211212112212211212111111212112211222111111111111111111111111111111", "positions_angstrom": [[1.49, 2.553, 11.061], [0.858, 0.258, 6.803], [0.683, 7.931, 6.455], [0.767, 7.976, 8.085], [4.491, 2.382, 12.249], [5.648, 7.048, 6.71], [1.409, 3.101, 6.868], [4.31, 6.099, 12.727], [6.904, 7.275, 5.658], [1.162, 1.51, 12.348], [0.034, 8.896, 12.322], [8.52, 2.298, 8.331], [3.653, 1.56, 9.881], [5.158, 0.007, 11.549], [2.857, 6.079, 8.175], [2.679, 0.253, 15.477], [2.966, 6.612, 13.454], [4.909, 1.509, 10.971], [9.269, 5.278, 11.764], [1.908, 8.853, 10.411], [10.346, 3.455, 6.61], [1.143, 9.414, 5.921], [1.542, 2.387, 13.65], [9.247, 9.073, 11.298], [4.306, 6.373, 6.054], [8.108, 4.556, 7.109], [7.948, 8.412, 7.742], [8.141, 2.042, 5.858], [7.899, 9.947, 11.693], [7.57, 2.572, 9.67], [6.663, 5.819, 11.39], [1.773, 5.897, 10.723], [5.294, 6.652, 11.548], [8.178, 8.204, 6.121], [6.36, 9.474, 11.297], [1.36, 10.481, 8.326], [1.685, 6.778, 5.927], [2.041, 0.141, 12.329], [6.406, 9.219, 9.719], [2.569, 8.156, 12.957], [8.206, 0.493, 6.411], [6.148, 6.028, 7.858], [8.853, 2.179, 12.5], [6.993, 0.261, 7.506], [0.779, 4.775, 16.316], [1.618, 9.089, 11.992], [1.627, 2.932, 8.455], [8.802, 3.104, 6.934], [9.949, 9.504, 9.89], [5.395, 8.51, 7.439], [6.852, 3.969, 9.36], [8.538, 2.641, 10.975], [4.358, 6.602, 10.23], [9.749, 0.4, 6.925], [2.838, 5.842, 6.581], [2.576, 2.759, 9.771], [8.222, 6.126, 10.965], [8.519, 7.668, 11.236], [6.639, 9.308, 8.174], [1.596, 1.596, 6.235], [6.605, 1.16, 14.421], [2.412, 4.269, 6.295], [5.776, 8.141, 12.03], [6.296, 1.669, 10.087], [9.667, 7.594, 5.932], [8.064, 9.692, 5.416], [3.047, 5.727, 9.76], [0.899, 9.18, 9.176], [7.376, 5.182, 8.426], [8.397, 5.996, 9.348], [5.611, 8.974, 16.672], [3.417, 4.128, 9.896], [4.672, 6.683, 22.772], [4.342, 8.432, 24.583], [3.193, 10.183, 24.157], [7.151, 4.933, 24.537], [8.235, 8.625, 17.297], [9.595, 8.436, 24.58], [7.193, 10.186, 22.578], [3.313, 1.385, 20.743], [0.53, 1.433, 23.051], [0.505, 10.057, 19.038], [5.786, 4.932, 23.059], [3.242, 8.316, 20.046], [3.196, 3.183, 24.155], [1.898, 4.938, 24.533], [3.259, 5.723, 17.745], [7.199, 6.677, 22.576], [5.775, 1.338, 17.306], [7.395, 10.202, 20.47], [4.669, 3.183, 22.764], [4.668, 10.186, 22.773], [9.921, 6.687, 22.768], [1.897, 1.433, 24.523], [9.594, 4.938, 24.584], [1.645, 10.175, 17.138], [8.673, 8.644, 20.042], [8.449, 6.683, 24.16], [5.784, 1.435, 23.062], [9.592, 1.429, 24.579], [8.448, 3.184, 24.166], [8.641, 6.457, 18.721], [1.944, 3.187, 22.571], [2.246, 3.195, 20.425], [4.796, 4.87, 18.978], [7.2, 3.184, 22.579], [0.798, 3.265, 19.038], [9.92, 3.187, 22.775], [0.803, 1.417, 20.822], [10.038, 1.539, 19.113], [9.914, 10.183, 22.762], [7.153, 8.433, 24.529], [9.96, 4.918, 19.361], [1.944, 10.18, 22.57], [1.948, 6.683, 22.571], [7.507, 3.161, 20.502], [7.222, 6.721, 20.366], [4.338, 1.438, 24.583], [4.485, 8.494, 18.444], [3.196, 6.682, 24.158], [5.608, 6.832, 18.961], [4.733, 1.428, 19.226], [1.984, 6.751, 20.487], [0.91, 8.442, 21.029], [0.772, 4.97, 20.944], [3.308, 3.774, 15.567], [0.535, 4.937, 23.056], [3.264, 5.105, 20.391], [1.901, 8.435, 24.528], [8.547, 4.972, 20.778], [8.838, 3.244, 18.922], [8.448, 10.182, 24.159], [7.15, 1.437, 24.538], [2.025, 10.169, 20.454], [6.166, 3.166, 18.94], [4.341, 4.929, 24.578], [0.534, 8.437, 23.052], [5.782, 8.434, 23.059], [0.323, 1.327, 17.07], [6.043, 1.422, 20.853], [6.026, 4.977, 20.78], [8.626, 1.416, 20.737], [0.606, 6.71, 18.95], [5.863, 9.975, 19.003], [4.032, 9.088, 15.136], [1.787, 5.559, 13.681], [0.666, 4.613, 12.084], [5.285, 0.247, 14.248], [0.297, 8.66, 16.974], [3.163, 0.07, 18.612], [3.054, 8.57, 17.06], [5.712, 4.697, 17.023], [6.564, 3.112, 16.809], [7.1, 10.114, 17.166], [7.592, 0.428, 15.515], [3.726, 2.012, 14.253], [6.283, 8.431, 21.016], [10.095, 1.093, 12.278], [9.541, 3.254, 13.483], [5.946, 2.567, 15.003], [10.362, 2.938, 15.554], [8.31, 3.26, 16.322], [7.52, 1.553, 13.165], [2.546, 5.309, 16.091], [9.746, 8.14, 18.455], [3.389, 6.866, 15.023], [3.64, 3.095, 18.871], [8.218, 0.428, 18.515]]}, "structure_after_r2SCAN": {"cell_angstrom": [10.5, 10.5, 30.0], "elements": "O Si Si O O Si Si O O Si O O O O O O Si Si O O O O O Si O O O O O Si O O Si Si Si O O O O O Si O Si O O Si O Si O O O O O O Si Si Si O Si O Si O O O O O Si Si Si O O O O O Hf O O O O O Hf O Hf O Hf O O O O Hf O O O O O Hf O Hf Hf O Hf O O Hf Hf O O O O Hf O O Hf O O Hf Hf O Hf Hf O Hf Hf O O O Hf O O O O Hf O Hf O O Hf Hf O O O O O O Dy O Dy O O O O O Nb Nb O Dy O O O O Dy O O Nb Nb O O O", "tags": "100010010110110111110011000011111010011100101100100110011100101100100111222212212121221211222221122221211212112212211212111111212112211222111111111111111111111111111111", "positions_angstrom": [[1.689, 2.657, 11.041], [0.858, 0.258, 6.803], [0.683, 7.931, 6.455], [0.767, 7.976, 8.085], [4.626, 2.509, 12.15], [5.648, 7.048, 6.71], [1.409, 3.101, 6.868], [4.38, 6.148, 12.718], [6.904, 7.275, 5.658], [1.391, 1.621, 12.33], [0.105, 9.008, 12.328], [8.52, 2.298, 8.331], [3.791, 1.608, 9.805], [5.197, 0.051, 11.545], [2.857, 6.079, 8.175], [3.236, 0.477, 15.214], [3.059, 6.739, 13.449], [5.02, 1.556, 10.929], [9.472, 5.373, 11.649], [1.931, 8.877, 10.387], [10.346, 3.455, 6.61], [1.143, 9.414, 5.921], [1.842, 2.504, 13.614], [9.298, 9.125, 11.323], [4.306, 6.373, 6.054], [8.108, 4.556, 7.109], [7.948, 8.412, 7.742], [8.141, 2.042, 5.858], [7.949, 9.991, 11.737], [7.674, 2.63, 9.693], [6.793, 5.856, 11.48], [2.006, 5.992, 10.744], [5.41, 6.682, 11.568], [8.178, 8.204, 6.121], [6.419, 9.529, 11.305], [1.36, 10.481, 8.326], [1.685, 6.778, 5.927], [2.176, 0.209, 12.258], [6.452, 9.232, 9.732], [2.647, 8.23, 12.886], [8.206, 0.493, 6.411], [6.148, 6.028, 7.858], [9.144, 2.413, 12.389], [6.993, 0.261, 7.506], [1.097, 5.257, 16.629], [1.688, 9.176, 11.962], [1.627, 2.932, 8.455], [8.802, 3.104, 6.934], [9.959, 9.527, 9.891], [5.395, 8.51, 7.439], [6.852, 3.969, 9.36], [8.794, 2.823, 10.856], [4.551, 6.602, 10.195], [9.749, 0.4, 6.925], [2.838, 5.842, 6.581], [2.691, 2.799, 9.697], [8.323, 6.175, 10.954], [8.58, 7.716, 11.263], [6.639, 9.308, 8.174], [1.596, 1.596, 6.235], [6.988, 1.529, 14.288], [2.412, 4.269, 6.295], [5.836, 8.196, 12.07], [6.473, 1.663, 10.163], [9.667, 7.594, 5.932], [8.064, 9.692, 5.416], [3.215, 5.765, 9.726], [0.899, 9.18, 9.176], [7.376, 5.182, 8.426], [8.382, 6.032, 9.335], [6.252, 9.401, 16.434], [3.546, 4.159, 9.776], [5.486, 7.144, 22.526], [5.156, 8.893, 24.337], [4.008, 10.644, 23.912], [7.965, 5.394, 24.291], [8.896, 9.083, 17.03], [10.409, 8.896, 24.335], [8.008, 10.647, 22.332], [4.086, 1.812, 20.54], [1.344, 1.894, 22.805], [1.236, 10.483, 18.815], [6.601, 5.393, 22.813], [4.017, 8.759, 19.848], [4.011, 3.643, 23.909], [2.713, 5.399, 24.288], [3.814, 6.121, 17.719], [8.014, 7.138, 22.33], [6.409, 1.781, 17.115], [8.162, 10.66, 20.228], [5.484, 3.644, 22.518], [5.482, 10.646, 22.527], [10.735, 7.147, 22.522], [2.712, 1.894, 24.278], [10.408, 5.399, 24.338], [2.313, 10.556, 16.939], [9.413, 9.049, 19.796], [9.264, 7.144, 23.915], [6.599, 1.896, 22.816], [10.406, 1.89, 24.333], [9.262, 3.645, 23.92], [9.381, 6.897, 18.377], [2.758, 3.648, 22.325], [3.019, 3.637, 20.213], [5.542, 5.324, 18.814], [8.014, 3.644, 22.333], [1.602, 3.648, 18.812], [10.734, 3.648, 22.529], [1.584, 1.848, 20.6], [10.797, 1.963, 18.906], [10.728, 10.644, 22.516], [7.967, 8.894, 24.283], [10.787, 5.344, 18.965], [2.758, 10.641, 22.324], [2.763, 7.143, 22.325], [8.31, 3.646, 20.228], [8.016, 7.181, 20.103], [5.153, 1.898, 24.337], [5.222, 8.933, 18.234], [4.011, 7.143, 23.913], [6.362, 7.272, 18.723], [5.472, 1.862, 19.032], [2.75, 7.187, 20.241], [1.692, 8.887, 20.791], [1.544, 5.418, 20.647], [3.403, 4.022, 15.598], [1.349, 5.398, 22.81], [4.062, 5.539, 20.253], [2.715, 8.896, 24.282], [9.342, 5.45, 20.419], [9.634, 3.659, 18.646], [9.262, 10.643, 23.914], [7.965, 1.898, 24.292], [2.79, 10.598, 20.219], [6.943, 3.663, 18.682], [5.155, 5.39, 24.332], [1.348, 8.897, 22.807], [6.597, 8.895, 22.813], [0.998, 1.744, 16.841], [6.836, 1.878, 20.6], [6.826, 5.428, 20.556], [9.407, 1.873, 20.504], [1.343, 7.214, 18.729], [6.595, 10.41, 18.781], [4.6, 9.302, 14.934], [1.887, 5.683, 13.74], [0.877, 4.737, 12.035], [5.709, 0.579, 14.174], [0.973, 9.068, 16.704], [3.897, 0.503, 18.381], [3.727, 8.935, 16.905], [6.188, 5.13, 16.771], [7.096, 3.568, 16.554], [7.752, 10.544, 16.961], [8.121, 0.913, 15.308], [4.075, 2.306, 14.207], [7.06, 8.886, 20.768], [10.312, 1.255, 12.247], [9.874, 3.449, 13.391], [6.334, 2.961, 14.816], [10.938, 3.364, 15.43], [8.838, 3.716, 16.093], [7.747, 1.859, 12.934], [2.893, 5.647, 16.206], [10.429, 8.551, 18.18], [3.59, 7.088, 14.972], [4.418, 3.544, 18.692], [8.924, 0.862, 18.294]]}, "notes_on_the_results": {"known_limit": "Where our DFT code holds a lanthanide's 4f shell in the core, it uses pslibrary's PAW files with an added f projector. That projector was set by agreement with VASP, so a repeat in VASP isn't wholly independent. "}, "run_times": ["melt and quench of 2 cells with the learned potential PET-MAD, 64 runs (168 atoms): 1,987 to 5,715 s each on 4 vCPUs (AMD EPYC, Intel Xeon).", "r²SCAN relaxation in our DFT code, 127 runs (168 atoms): 121 to 622 s each on 16 vCPUs (AMD EPYC, Intel Xeon).", "HSE06 single point in our DFT code, 4 runs (168 atoms): 424 to 1,151 s each on 16 vCPUs (AMD EPYC, Intel Xeon)."]}